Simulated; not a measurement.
{"formula": "Na", "space_group": "Im-3m", "property": "sound speeds, the Debye temperature, and rough estimates of the thermal conductivity", "method": {"name": "Christoffel's equation for sound, starting from the crystal as relaxed in RPBE", "program": "dft", "run_in": "RPBE", "by_quantity": ["Debye temperature, longitudinal speed of sound, transverse speed of sound: RPBE, from the elastic constants"], "in_general": "The elastic constants, from strained cells in the ground state's own method, give the speeds and the Debye temperature. Cahill's model gives the conductivity of a glass, and Slack's formula a rough one for the crystal, with no scattering calculated and the anharmonicity guessed from Poisson's ratio. In our test on 51 measured crystals, with r²SCAN's elastic constants, Slack's was typically off by a factor of 2.6, either way. The ground state's own program gives the stresses. Our own scripts fit the elastic constants to them, and apply the published formulas."}, "values": {"longitudinal_sound_speed_of_a_polycrystal_in_km/s": 3.3, "shear_sound_speed_of_a_polycrystal_in_km/s": 1.63, "Debye_mean_of_the_sound_speeds_in_km/s": 1.68, "highest_sound_speed_in_any_direction_in_km/s": 3.9, "lowest_sound_speed_in_any_direction_in_km/s": 0.83, "acoustic_impedance_of_a_polycrystal_in_MRayl": 3.2, "Debye_temperature_from_the_elastic_constants_in_K": 147, "least_lattice_thermal_conductivity_at_300_K_by_Cahill's_model_in_W/(m_K)": 0.31, "lattice_thermal_conductivity_at_300_K_by_Slack's_formula_in_W/(m_K)": null}, "structure": {"cell": {"a": 4.288}, "sites": [["Na", "2a", 0, 0, 0]], "relaxed_in": "RPBE", "starting_structure": "a measured one from the Crystallography Open Database"}, "notes_on_the_results": {"notes": ["Sound, from the elastic constants by the DFT code's RPBE: in a polycrystal 3.30 km/s lengthwise and 1.63 in shear, from a bulk modulus of 7.1 GPa, a shear modulus of 2.6 GPa and a density of 0.97 g/cm³. Its acoustic impedance is 3.2 MRayl.", "The three waves' speeds in km/s are 2.87, 2.43 and 2.43 along a. Over all directions they range from 0.83 to 3.90.", "Debye temperature: 147 K, from a mean speed of 1.68 km/s, which is over the single crystal's directions and weights the slowest waves most.", "Cahill's model gives 0.31 W/(m K) at 300 K for the conductivity that its lattice would have as a glass, which is roughly the least that it could have.", "In RPBE it is a metal, whose electrons carry and scatter heat, so Slack's estimate is left out."]}, "run_times": {"this_calculation": ["RPBE relaxation in a fixed cell for the elastic constants, 2 runs (1 atom, 22×22×22 k-mesh, 1 step): 5 to 7 s each on 4 vCPUs (AMD EPYC)."]}}